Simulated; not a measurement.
{"step": "PF* → F* + P*", "face": "hexagonal MoSi₂(10-11)", "about": "Part of a network of reactions for the thermal atomic layer deposition of MoSi2 on itself. The slab was cut from the crystal at rev-vdW-DF2's lattice (a = 4.612, c = 6.600 Å), and is 6.8 Å thick, with its lowest 45% of atoms held and Si outermost. In rev-vdW-DF2 it had the lowest surface energy, by only 0.7%, of 24 endings of 6 low-index faces that aren't polar, each in its smallest cell, at chemical potentials midway between those of the film's equilibria with its two neighbouring solids. In rev-vdW-DF2's tests of this slab with Cl, CO and an adatom, a finer k-mesh than the energies' moved an energy of adsorption by up to 0.02 eV (1.5%), a wider cell (where the site was the same) by 0.02 eV (1.3%), and more held layers by 0.03 eV (2.0%), where the percentages are of those energies' mean size. The solid MoSi2 of a cycle's reactions is the usual form, against which this one's static energy is +0.028 eV an atom in rev-vdW-DF2. The film is taken to be this form of the crystal, though it may grow in another, or be amorphous.", "method": "Plane-wave PAW DFT in our DFT code. rev-vdW-DF2 made the structures and vibrations, from starts that learned potentials proposed, and r²SCAN+rVV10, optB88-vdW and RPBE are single points on those structures. optB88-vdW is close kin to rev-vdW-DF2, so their agreement shows little, and RPBE has no dispersion, so it binds large fragments too weakly. A star marks what is adsorbed. Each fragment is alone in its cell on a clean face, where a film that grows is crowded and rough. Energies are electronic, with no zero-point energy unless they say so. The slab is Mo18Si42, with its lowest 27 atoms held, in a cell of 1.07 nm² by 22.5 Å, with a dipole correction. Its k-mesh is 2×2 shifted for structures and 3×3 for energies, which are extrapolated from a Gaussian smearing of 0.2 eV. Each energy had a search for lower electronic states. rev-vdW-DF2's also tested for a magnet, and the other methods have spin only where it found one. Wavenumbers are with the slab held still, so by the reduced mass the stretch of a bond to one of its atoms is too low, by up to about half where that atom is much the lighter. Reactants and products are each at their lowest found, and apart, from runs that aren't among those timed here. Atoms count as bonded within 1.22 times the sum of their covalent radii plus 0.1 Å, and hollows of different stacking aren't told apart.", "search": "The learned potential PET-MAD began 18 scans and 40 guesses with the bonds half made, and refined the lowest, which it also tried at 24 other places. Another learned potential climbed from 32 copies of the lowest tops. DFT tried 3 of the lowest paths, and a lower one may exist. Moves between sites and conformers are taken to be faster than the step. One calculator jumped between all these structures, which is the likely cause of any warning on its trajectory's energy.", "known_errors": ["Against 15 barriers of small molecules on Ru, Rh, Ir and NiAl, derived from measurements (three are those of functionals that match molecular beams, one of them RPBE), the mean absolute error was 0.41 eV (46% of the mean size) in rev-vdW-DF2, 0.50 (55%) in r²SCAN+rVV10, 0.35 (39%) in optB88-vdW and 0.16 (18%) in RPBE. On average rev-vdW-DF2 put the 7 from the gas 0.56 eV (77%) too low, the 5 splittings on the surface 0.29 eV (31%) too low and the 3 recombinations 0.28 eV (22%) too high. In rev-vdW-DF2, 29 differences between them of over 0.2 eV (0.87 on average) were 58% off, and 86% had the right sign. So rev-vdW-DF2 missed our pass mark (0.2 eV and 25%, with differences under 50% off and 85% right in sign). RPBE met it. Trends between faces are barely tested. No measured case had a halogen, a precursor or a large ligand, or was on Mo or a silicide.", "A random 162 steps were searched again on PET-MAD alone, about three times as hard and from another seed. In rev-vdW-DF2 its top was over 0.1 eV lower (about 14% of a typical barrier) in 24, and that much higher in 11. Only 10 of the lower ones were converged saddles that lead to the products, and those were at most 0.5 eV lower.", "As a test of the program alone, VASP made r²SCAN+rVV10 single points on the same structures for 1099 steps of smaller fragments without spin. Its barriers differed from our DFT code's by a mean 0.004 eV (0.6% of their mean size), and by at most 0.03."], "outcome": "The top is a saddle that was converged on DFT's forces, with a negative curvature along its mode. DFT relaxations from its two sides gave the structures before and after it. Those could stop at 0.05 eV/Å, so either may be a shelf and no true minimum.", "top_above_the_reactants_eV": {"rev-vdW-DF2": 0.43, "r²SCAN+rVV10": 0.52, "optB88-vdW": 0.32, "RPBE": 0.51, "range": "0.20 eV, 45% of their mean size (0.20 eV without RPBE)"}, "reaction_energy_eV": {"rev-vdW-DF2": -1.32, "r²SCAN+rVV10": -1.5, "optB88-vdW": -1.36, "RPBE": -1.33, "range": "0.18 eV, 13% of their mean size (0.18 eV without RPBE)", "signs": "agree"}, "rates": {"about": "By transition-state theory, at kT/h over the highest in free energy of the top and the two sides, with no tunnelling, diffusion or count of equivalent paths. Where two fragments meet, a constant is per site, and is to be multiplied by both coverages. The adsorbate's atoms vibrate harmonically on a rigid slab, with imaginary modes and those under 50 cm⁻¹ raised to that, which understates the entropy of what is loosely bound.", "°C": [200, 300, 400], "forward": {"rev-vdW-DF2_zero_point_change_to_the_top_eV": -0.03, "rev-vdW-DF2_prefactor_over_the_top_at_300_°C_per_s": "4.4e+12", "log10_rate_constant_per_s": {"rev-vdW-DF2": [8.3, 9.1, 9.7], "r²SCAN+rVV10": [7.4, 8.4, 9.0], "optB88-vdW": [9.6, 10.1, 10.5], "RPBE": [7.5, 8.4, 9.1], "range": [2.2, 1.7, 1.5], "range_without_RPBE": [2.2, 1.7, 1.5]}}, "backward": {"rev-vdW-DF2_zero_point_change_to_the_top_eV": -0.02, "rev-vdW-DF2_prefactor_over_the_top_at_300_°C_per_s": "3.5e+12", "log10_rate_constant_per_s": {"rev-vdW-DF2": [-6.0, -2.7, -0.4], "r²SCAN+rVV10": [-8.7, -5.0, -2.4], "optB88-vdW": [-5.1, -2.0, 0.1], "RPBE": [-6.9, -3.5, -1.1], "range": [3.6, 3.0, 2.5], "range_without_RPBE": [3.6, 3.0, 2.5]}}}, "in_rev-vdW-DF2": {"apart": {"PF*": "P to 2 Mo and 3 Si", "F*": "F to 1 Si", "P*": "P to 1 Mo and 4 Si"}, "along_the_path": {"before": {"eV_against_the_top_on_the_structures_mesh": -0.12, "parting_F1–P2_Å": 1.67, "bonded": "P to 1 Mo and 1 Si"}, "top": {"eV_against_the_top_on_the_structures_mesh": 0.0, "parting_F1–P2_Å": 1.83, "bonded": "F to 1 Si; P to 1 Mo and 1 Si"}, "after": {"eV_against_the_top_on_the_structures_mesh": -0.93, "parting_F1–P2_Å": 3.19, "bonded": "F to 1 Si; P to 1 Mo and 1 Si"}}, "at_the_top": {"bonds_to_the_slab_Å": {"F1–Si(s)": [2.19], "P2–Si(s)": [2.27], "P2–Mo(s)": [2.51]}, "own_bonds_Å": {"F1–P2": 1.83}, "bader_charge_e": -0.85, "bader_charges_e": {"F1": -0.78, "P2": -0.07}, "work_function_eV": {"clean": 5.07, "with_it": 5.13}, "d_band_centre_of_the_bonded_atoms_when_clean_eV": -0.1, "largest_move_of_a_slab_atom_Å": 0.61, "wavenumbers_cm-1": "148i 142 183 243 310 361", "structure_Å": "F1 0.00 0.00 1.07; P2 -0.46 1.77 1.06; Si(s) -0.60 -1.29 -0.60; Mo(s) 0.17 2.78 -1.15; Si(s) -2.48 1.29 0.14"}}, "run_times": ["a search for a fragment's poses with the learned potential PET-MAD (62 atoms): 115 s on 16 vCPUs (Intel Xeon).", "a search for a step's saddles with the learned potential PET-MAD (62 atoms): 403 s on 16 vCPUs (AMD EPYC).", "rev-vdW-DF2 search for a saddle and its ends in our DFT code, with the learned potential PET-MAD choosing the steps (62 atoms): 783 s on 16 vCPUs (Intel Xeon).", "rev-vdW-DF2 relaxation of a slab in our DFT code (60 atoms): 35 s on 16 vCPUs (Intel Xeon).", "rev-vdW-DF2 single point on a slab in our DFT code, with a search for lower electronic states, 3 runs (60 to 62 atoms): 17 to 202 s each on 16 vCPUs (AMD EPYC).", "r²SCAN+rVV10 single point on a slab in our DFT code, with a search for lower electronic states, 2 runs (60 to 62 atoms): 61 to 173 s each on 16 vCPUs (AMD EPYC, Intel Xeon).", "optB88-vdW single point on a slab in our DFT code, with a search for lower electronic states, 2 runs (60 to 62 atoms): 59 to 101 s each on 16 vCPUs (AMD EPYC, Intel Xeon).", "RPBE single point on a slab in our DFT code, with a search for lower electronic states, 2 runs (60 to 62 atoms): 24 to 34 s each on 16 vCPUs (AMD EPYC, Intel Xeon).", "searches for saddles and their ends with a learned potential, and not DFT (62 atoms): 13 s on one shared H100.", "rev-vdW-DF2 force constants of an adsorbate by finite differences in our DFT code (62 atoms): 118 s on 16 vCPUs (Intel Xeon)."]}